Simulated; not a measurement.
{"formula": "Ba2B4Se13", "space_group": "P2_1/c", "property": "point defect", "of": {"defect": "S on Se's site", "site": ["Se", "4e", 0.0864, 0.1153, 0.4878]}, "method": {"name": "r²SCAN supercell at one k-point, searched from several starting structures in PBEsol, corrected for its size, and set against HSE06's band edges", "program": "VASP 6.6.1, with our DFT code for the band edges and the permittivity, and pydefect 0.10.1 for the correction"}, "notes": ["Charges from +2 to −2 were calculated, in a supercell of 76 atoms whose images lie 11.8 Å apart. There, at one mean-value k-point, away from Γ, VASP relaxed 18 defect structures with PBEsol, and then, with r²SCAN, the best at each charge that the defect held. A relaxation stops, often at its first step in the second functional, once it is predicted to gain under 4 meV more in the first or 8 meV in the second, and that gain is counted. One that runs out of steps may have up to 50 meV left. The size correction (after Kumagai and Oba) uses a static permittivity of 8.4 to 11.1 by axis. Of three sites it is on the one that is lowest at a charge of 0, by 0.19 and 0.24 eV in PBEsol. Its other charges were started only there, and on another site its levels may differ. Of the 13 sites that Se has, only three were calculated.", "An electron that might trap itself beside it wasn't sought. Only the nearest neighbours are listed, so longer bonds may be left out.", "The remaining notes are on the crystal's structure and ground state.", "The gap in r²SCAN is typically 20 to 30% too narrow, by our tests."], "caution": "Some of these results are doubtful; see the notes after them.", "values": {"stable_charges": null, "transition_levels": null, "formation_energy_with_fermi_level_at_valence_band_top_eV": null, "formation_energy_with_fermi_level_in_mid_gap_eV": null}, "structure": {"cell": {"a": 12.89, "b": 11.791, "c": 13.103, "beta": 103.54}, "sites": [["Ba", "4e", 0.1028, 0.1008, 0.2197], ["Ba", "4e", 0.3624, 0.5909, 0.1081], ["B", "4e", 0.0299, 0.726, 0.0876], ["B", "4e", 0.2167, 0.2204, 0.52], ["B", "4e", 0.2368, 0.7314, 0.2948], ["B", "4e", 0.4842, 0.7269, 0.3993], ["Se", "4e", 0.0395, 0.1501, 0.8381], ["Se", "4e", 0.0864, 0.1153, 0.4878], ["Se", "4e", 0.1026, 0.6823, 0.4905], ["Se", "4e", 0.1323, 0.6254, 0.1951], ["Se", "4e", 0.1655, 0.6734, 0.8915], ["Se", "4e", 0.1849, 0.1131, 0.9844], ["Se", "4e", 0.2821, 0.2061, 0.6777], ["Se", "4e", 0.2976, 0.6422, 0.7144], ["Se", "4e", 0.3107, 0.1433, 0.433], ["Se", "4e", 0.3543, 0.621, 0.3706], ["Se", "4e", 0.419, 0.1545, 0.1857], ["Se", "4e", 0.4415, 0.6087, 0.8637], ["Se", "4e", 0.4552, 0.2255, 0.9426]], "relaxed_in": "r²SCAN", "starting_structure": "a measured one from the Crystallography Open Database"}, "ground_state": {"method": "r²SCAN", "program": "our DFT code", "energy_above_hull_meV_per_atom": 0, "magnetic_order": "none"}, "notes_on_the_results": {"notes": ["The band edges are HSE06's, by our DFT code, 2.2 eV apart. Aligned by the mean electrostatic potential, HSE06's valence-band top lies 0.35 eV below r²SCAN's, and its conduction-band bottom 0.29 eV above r²SCAN's, whose gap is 1.61 eV with the supercell's settings. Unless it is said below, a deep level stays put while those edges move, so its depth changes by that edge's shift.", "The defect's levels aren't settled, since the search for a trapped hole found only one that has at most a quarter of its orbital on any one atom, and whose depth this method can't give.", "What follows is what came out all the same, and none of it is settled. As the Fermi level rises through the gap, the defect's charge goes from 0 to −2. (0/−2) lies 1.42 eV above the valence-band top and 0.83 eV below the conduction-band bottom. It takes more than one electron at once (negative U), and there the charge −1 lies 0.24 eV higher.", "At a charge of 0, it has 2 B at 1.90 Å, where Se had 2 B at 2.05 Å. At a charge of −2, it has 2 B at 1.90 Å, where Se had 2 B at 2.05 Å, and 2 Ba atoms have moved 0.8 to 0.9 Å off their sites.", "Formation energy, not settled: 0.05 eV with the Fermi level in mid-gap (0.05 eV at the valence-band top and −1.62 eV at the conduction-band bottom), under the conditions of growth that favour the defect most, with chemical potentials, counted from the elements at 0 K, of −0.43 eV for S and 0.00 eV for Se, in equilibrium with elemental Se and solid BaB₂S₄ from the Materials Project. Where the energy is below zero, the defect would form until it had moved the Fermi level.", "At a charge of −2 the defect can capture a hole from the valence-band top, which frees 1.18 eV. Its luminescence isn't settled, since with the atoms held the charge of −1 didn't stay on the defect, so these numbers are only for information. The atoms then move, by 10.7 amu^½ Å in mass-weighted distance, and give 0.58 eV to phonons, so the emission peaks at 0.60 eV. Of that relaxation, 0.07 eV is the correction for the cell's size, mostly for the ions' polarisation beyond it. The motion and its forces are only those within the cell. By the forces that set off that motion, the phonons' mean energy is 8 meV, and so the Huang–Rhys factor is 73. That makes the band 0.16 eV wide at half its height in the cold, and 0.41 eV at 300 K. The two states' parabolas cross 0.15 eV up, which is the classical barrier to capture without light. Any error in HSE06's gap passes into these energies. This capture is at the level (−1/−2), 1.18 eV above the valence-band top and 1.07 eV below the conduction-band bottom. That isn't among the levels above, since the state at a charge of −1 misses being stable by 0.24 eV where it comes nearest. In that state, with one unpaired electron and 76% of the atoms' spin on two Se, it has 2 B at 1.90 Å, where Se had 2 B at 2.05 Å.", "These further numbers aren't settled. At a charge of +1 the search for a trapped hole found one that is bound by 0.06 eV, but only 24% of it lies on its leading atom. The distortion that traps the hole costs 0.23 eV, so that its light would peak at 1.96 eV."], "on_the_method": {"known_error": "This sort of defect wasn't checked systematically, but donors' levels deeper than 0.1 eV were 0.4 eV from measured ones on average, and anion vacancies' 0.6 eV; formation energies were 0.5 eV off for Schottky and Frenkel pairs, nearly all in halides, and a like calculation of neutral oxygen vacancies was 0.8 eV off."}}, "run_times": {"this_property": ["Our DFT code, r²SCAN single point (76 atoms, 6 k-points): 21 s on 16 vCPUs (AMD EPYC).", "Our DFT code, HSE06 single point with band energies (76 atoms, 2 k-points, bands at 1 k-point): 45 min on 32 vCPUs (AMD EPYC).", "Our DFT code, r²SCAN single point with band energies (76 atoms, 12 k-points, bands at 4 k-points): 39 s on 16 vCPUs (AMD EPYC).", "Our DFT code, r²SCAN DFPT Γ-point phonons, permittivity and Born charges with their ground state (76 atoms, 8 k-points, further k-points of its own for the field's response): 32 min on 16 vCPUs (AMD EPYC).", "pydefect, finite-size charge corrections, 23 runs: 2 to 5 s each on 4 vCPUs (Intel Xeon), summing to 58 s.", "Its runs, timed or not, include those on the perfect crystal, and any on an element, but not those behind its hull of competing phases."]}}